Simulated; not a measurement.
{"material": "P-6m2 MoP(0001) on Pnma ZrGe(110)", "family": "joints between two conductors", "design": {"substrate": "ZrGe", "film": "MoP", "fit": 1}, "method": "One abrupt interface between two stoichiometric slabs in vacuum, at 0 K, with the film strained to the substrate. Each crystal was relaxed beforehand in r²SCAN+rVV10 in VASP. The learned potential PET-MAD ranked its faces and endings, and with D3 chose the arrangement, and but for a ferromagnet set the film's thinning and inner displacements and each slab's far face, which DFT holds as they are. r²SCAN+rVV10 in our DFT code (PAW, 480 eV, dipole correction) relaxed up to 6 Å on each side of the interface, and the same atoms of each slab alone, for up to three pairs of endings. The values are those of the pair with the highest work of separation less what its two cuts cost in the potential.", "check_against_measurements": {"summary": "The works were compared with published values for 30 pairs. The 6 pairs of solid elements, whose values rest on estimated surface energies, were 0.27 J/m² off (root mean square), but the 24 of a metal on a carbide, nitride or boride, mostly measured as liquid drops and then raised by 28% (the median by which the solid metals' calculated surface energies exceed their liquids' measured surface tensions), were 1.3 J/m² too high on average, and their differences hardly beat predicting none (1.15 against 1.26 J/m²). The work functions of 41 faces, nearly all of elements, were 0.31 eV off, and 0.11 eV too low on average. Works between other compounds, and the distance, are unchecked. About a fifth of the library was added after this comparison: most of its magnets, ordered alloys and semimetals, every crystal of over 24 atoms, and those with Pr, Nd or a noble gas.", "properties": {"work of separation": {"bar": "missed, with an error in a change of 1.18 J/m², against a bar of 0.45 and 1.44 for predicting no change", "least_change_taken_as_resolved": "1.45 J/m²"}, "contact potential": {"bar": "missed, with an error in a change of 0.41 eV, against a bar of 0.30 and 0.82 for predicting no change", "least_change_taken_as_resolved": "0.45 eV"}}}, "known_limit": "Where a line on other endings gives only their values, their warnings weren't printed. Such an ending may have a field, charge in its bands, next to no gap or rearranged atoms, as about half of those in a test of junctions did.", "warnings": ["Nothing tests whether the two crystals would react, or whether this interface could be grown. Other faces, endings or oxygen contents can give very different values."], "substrate": {"formula": "ZrGe", "space_group": "Pnma", "lattice_lengths_A": [7.081, 3.903, 5.399], "face": "(110)", "cells_in_the_ending": 1, "outer_planes_before_relaxing": "Zr, Ge at 0.4 Å, Ge at 0.8 Å, Zr at 1.2 Å", "bare_work_function_eV": 3.7}, "film": {"formula": "MoP", "space_group": "P-6m2", "lattice_lengths_A": [3.229, 3.229, 3.18], "face": "(0001)", "cells_in_the_ending": 1, "outer_planes_before_relaxing": "Mo, P at 1.6 Å", "bare_work_function_eV": 4.24}, "fit": "10 cells of MoP(0001) on 2 of ZrGe(110), with [10-10] along [001], in 87.3 Å² and 136 atoms; the film is strained by +0.1% and −3.5% in the plane and +1.1% along its normal", "values": {"work_of_separation_J_per_m2": 3.59, "shortest_distance_across_A": 2.51, "contact_potential_eV": 0.55}, "standard_errors": {}, "definitions": {"work_of_separation_J_per_m2": "The energy to part the interface into two relaxed slabs, with the film still strained.", "shortest_distance_across_A": "The shortest distance between an atom of the substrate and one of the film.", "contact_potential_eV": "The film's work function less the substrate's, on the bare faces that join."}, "search": ["the learned potential PET-MAD, with D3's dispersion, relaxed 64 placings of 4 pairs of endings, and has a work of separation of 3.86 J/m² for this one", "ZrGe ends, before relaxing and in one cell of its face, in Zr, Ge at 0.4 Å, Ge at 0.8 Å, Zr at 1.2 Å", "MoP ends, before relaxing and in one cell of its face, in Mo, P at 1.6 Å"], "other_endings": ["in the same DFT with ZrGe ending in Ge, Zr at 0.4 Å, Zr at 0.9 Å, Ge at 1.4 Å, which ranks 0.19 J/m² behind: contact potential +0.24 eV and work of separation 3.42 J/m²", "in the same DFT with MoP ending in P, Mo at 1.6 Å, which ranks 1.19 J/m² behind: contact potential +2.31 eV and work of separation 2.39 J/m²"], "bonding": "shortest distance across 2.51 Å (Mo–Ge, the film's atom first); contacts within 1.17 times their covalent radii and 0.7 Å of both atoms' shortest: Mo–Ge 14.9 per nm² at 2.51–3.18 Å, Mo–Zr 12.6 per nm² at 2.61–3.21 Å", "structure": {"cell_A": [[5.399, 0.0, 0.0], [0.0, 16.17, 0.0], [0.0, 0.0, 38.4]], "symbols": "Zr Ge Ge Zr Zr Ge Ge Zr Zr Ge Ge Zr Zr Ge Ge Zr Zr Ge Ge Zr Zr Ge Ge Zr Zr Ge Ge Zr Zr Ge Ge Zr Zr Ge Ge Zr Zr Ge Ge Zr Zr Ge Ge Zr Zr Ge Ge Zr Zr Ge Ge Zr Zr Ge Ge Zr P Mo P Mo P Mo P Mo P Mo P Mo P Mo P Mo P Mo P Mo P Mo P Mo P Mo P Mo P Mo P Mo P Mo P Mo P Mo P Mo P Mo P Mo P Mo P Mo P Mo P Mo P Mo P Mo P Mo P Mo P Mo P Mo P Mo P Mo P Mo P Mo P Mo P Mo P Mo P Mo", "substrate_atoms": 56, "positions_from_the_learned_potential_A": [[0.53, 3.17, 7.27], [3.24, 2.32, 7.32], [0.76, 5.8, 7.59], [3.35, 4.99, 8.29], [1.98, 8.12, 8.71], [4.6, 7.36, 8.87], [1.89, 2.67, 9.5], [4.68, 1.84, 9.87], [0.68, 5.01, 10.39], [3.52, 4.18, 10.86], [0.78, 7.62, 11.13], [3.39, 6.82, 11.57], [1.99, 1.84, 12.1], [4.58, 1.05, 12.51], [1.88, 4.49, 12.84], [4.72, 3.7, 13.2], [0.72, 6.8, 13.81], [3.54, 5.99, 14.29], [0.85, 1.3, 14.56], [3.4, 0.51, 15.03], [2.0, 3.7, 15.4], [4.68, 2.93, 15.7], [1.94, 6.28, 16.39], [4.68, 5.48, 16.97], [0.56, 0.57, 17.26], [3.52, 7.87, 17.92], [0.84, 3.29, 17.99], [3.39, 2.52, 17.87], [0.53, 11.25, 7.27], [3.24, 10.41, 7.32], [0.76, 13.89, 7.59], [3.35, 13.07, 8.29], [1.98, 0.03, 8.71], [4.6, 15.44, 8.87], [1.89, 10.75, 9.5], [4.68, 9.93, 9.87], [0.68, 13.09, 10.39], [3.52, 12.26, 10.86], [0.78, 15.7, 11.13], [3.39, 14.91, 11.57], [1.99, 9.93, 12.1], [4.58, 9.13, 12.51], [1.88, 12.57, 12.84], [4.72, 11.78, 13.22], [0.72, 14.88, 13.85], [3.51, 14.07, 14.29], [0.86, 9.39, 14.6], [3.44, 8.59, 15.07], [1.95, 11.8, 15.42], [4.63, 11.05, 15.75], [1.8, 14.29, 16.62], [4.55, 13.68, 16.99], [0.71, 8.62, 17.33], [3.23, 16.03, 17.82], [0.53, 11.44, 18.03], [3.24, 10.64, 17.89], [1.12, 16.12, 31.13], [4.71, 16.12, 29.51], [1.13, 16.12, 27.91], [4.71, 16.12, 26.3], [1.11, 16.12, 24.67], [4.7, 16.1, 23.07], [1.1, 16.07, 21.38], [4.66, 16.09, 19.87], [1.12, 3.18, 31.13], [4.71, 3.18, 29.51], [1.13, 3.18, 27.91], [4.71, 3.18, 26.3], [1.13, 3.18, 24.67], [4.71, 3.2, 23.09], [1.18, 3.21, 21.44], [4.74, 3.27, 20.0], [3.82, 1.56, 31.13], [2.01, 1.56, 29.51], [3.82, 1.57, 27.91], [2.01, 1.57, 26.3], [3.83, 1.57, 24.66], [2.01, 1.55, 23.08], [3.82, 1.56, 21.4], [1.94, 1.53, 19.91], [1.12, 6.41, 31.13], [4.71, 6.41, 29.51], [1.13, 6.42, 27.91], [4.71, 6.42, 26.3], [1.13, 6.41, 24.69], [4.72, 6.42, 23.09], [1.12, 6.41, 21.37], [4.7, 6.55, 19.86], [3.82, 4.8, 31.13], [2.01, 4.8, 29.51], [3.82, 4.8, 27.91], [2.01, 4.8, 26.3], [3.83, 4.8, 24.68], [2.02, 4.82, 23.08], [3.82, 4.89, 21.39], [2.01, 4.81, 19.85], [1.12, 9.65, 31.13], [4.71, 9.65, 29.51], [1.13, 9.65, 27.91], [4.71, 9.65, 26.3], [1.14, 9.65, 24.7], [4.71, 9.64, 23.13], [1.12, 9.61, 21.53], [4.74, 9.65, 19.95], [3.82, 8.03, 31.13], [2.01, 8.03, 29.51], [3.82, 8.04, 27.91], [2.01, 8.04, 26.3], [3.83, 8.02, 24.7], [2.01, 8.01, 23.12], [3.83, 8.04, 21.47], [2.02, 8.08, 19.96], [1.12, 12.88, 31.13], [4.71, 12.88, 29.51], [1.13, 12.89, 27.91], [4.71, 12.89, 26.3], [1.12, 12.9, 24.69], [4.69, 12.91, 23.1], [1.08, 12.96, 21.41], [4.68, 12.74, 19.87], [3.82, 11.26, 31.13], [2.01, 11.26, 29.51], [3.82, 11.27, 27.91], [2.01, 11.27, 26.3], [3.82, 11.28, 24.69], [2.0, 11.29, 23.14], [3.83, 11.25, 21.5], [1.93, 11.25, 20.11], [3.82, 14.5, 31.13], [2.01, 14.5, 29.51], [3.82, 14.5, 27.91], [2.01, 14.5, 26.3], [3.82, 14.51, 24.68], [2.0, 14.51, 23.07], [3.77, 14.46, 21.32], [1.94, 14.54, 19.76]], "relaxed_positions_A": [[0.53, 3.17, 7.27], [3.24, 2.32, 7.32], [0.76, 5.8, 7.59], [3.35, 4.99, 8.29], [1.98, 8.12, 8.71], [4.6, 7.36, 8.87], [1.89, 2.67, 9.5], [4.68, 1.84, 9.87], [0.68, 5.01, 10.39], [3.52, 4.18, 10.86], [0.78, 7.62, 11.13], [3.39, 6.82, 11.57], [1.99, 1.84, 12.1], [4.58, 1.05, 12.51], [1.88, 4.49, 12.84], [4.72, 3.71, 13.22], [0.71, 6.81, 13.81], [3.52, 6.01, 14.28], [0.84, 1.32, 14.58], [3.4, 0.55, 15.02], [2.01, 3.72, 15.43], [4.68, 2.94, 15.74], [1.94, 6.29, 16.38], [4.67, 5.51, 16.91], [0.56, 0.59, 17.28], [3.49, 7.87, 17.91], [0.82, 3.31, 18.01], [3.39, 2.52, 17.91], [0.53, 11.25, 7.27], [3.24, 10.41, 7.32], [0.76, 13.89, 7.59], [3.35, 13.07, 8.29], [1.98, 0.03, 8.71], [4.6, 15.44, 8.87], [1.89, 10.75, 9.5], [4.68, 9.93, 9.87], [0.68, 13.09, 10.39], [3.52, 12.26, 10.86], [0.78, 15.7, 11.13], [3.39, 14.91, 11.57], [1.99, 9.93, 12.1], [4.58, 9.13, 12.51], [1.88, 12.57, 12.84], [4.71, 11.8, 13.23], [0.7, 14.88, 13.85], [3.48, 14.1, 14.28], [0.83, 9.41, 14.59], [3.41, 8.63, 15.06], [1.98, 11.79, 15.42], [4.64, 11.06, 15.77], [1.8, 14.27, 16.64], [4.55, 13.68, 16.93], [0.68, 8.65, 17.31], [3.22, 16.02, 17.8], [0.54, 11.45, 18.03], [3.27, 10.63, 17.94], [1.11, 16.11, 31.16], [4.69, 16.11, 29.54], [1.11, 16.12, 27.94], [4.69, 16.12, 26.33], [1.1, 16.11, 24.71], [4.68, 16.08, 23.09], [1.09, 16.08, 21.42], [4.65, 16.08, 19.89], [1.11, 3.18, 31.16], [4.69, 3.18, 29.54], [1.11, 3.18, 27.94], [4.69, 3.18, 26.33], [1.12, 3.18, 24.7], [4.7, 3.2, 23.11], [1.18, 3.2, 21.47], [4.73, 3.25, 20.03], [3.81, 1.56, 31.16], [1.99, 1.56, 29.54], [3.81, 1.56, 27.94], [1.99, 1.56, 26.33], [3.82, 1.56, 24.69], [2.0, 1.54, 23.1], [3.82, 1.54, 21.44], [1.94, 1.52, 19.93], [1.11, 6.41, 31.16], [4.69, 6.41, 29.54], [1.11, 6.41, 27.94], [4.69, 6.41, 26.33], [1.11, 6.4, 24.73], [4.7, 6.42, 23.12], [1.1, 6.41, 21.4], [4.67, 6.53, 19.87], [3.81, 4.79, 31.16], [1.99, 4.79, 29.54], [3.81, 4.8, 27.94], [1.99, 4.8, 26.33], [3.82, 4.8, 24.71], [2.0, 4.83, 23.1], [3.81, 4.88, 21.43], [2.01, 4.82, 19.88], [1.11, 9.64, 31.16], [4.69, 9.64, 29.54], [1.11, 9.65, 27.94], [4.69, 9.65, 26.33], [1.13, 9.65, 24.72], [4.69, 9.64, 23.15], [1.12, 9.61, 21.57], [4.73, 9.63, 19.95], [3.81, 8.03, 31.16], [1.99, 8.03, 29.54], [3.81, 8.03, 27.94], [1.99, 8.03, 26.33], [3.81, 8.02, 24.73], [2.0, 7.99, 23.15], [3.82, 8.03, 21.5], [2.0, 8.06, 19.98], [1.11, 12.88, 31.16], [4.69, 12.88, 29.54], [1.11, 12.88, 27.94], [4.69, 12.88, 26.33], [1.11, 12.9, 24.72], [4.68, 12.91, 23.11], [1.08, 12.96, 21.45], [4.67, 12.75, 19.9], [3.81, 11.26, 31.16], [1.99, 11.26, 29.54], [3.81, 11.26, 27.94], [1.99, 11.26, 26.33], [3.82, 11.27, 24.72], [2.0, 11.29, 23.16], [3.83, 11.24, 21.52], [1.91, 11.24, 20.12], [3.81, 14.49, 31.16], [1.99, 14.49, 29.54], [3.81, 14.5, 27.94], [1.99, 14.5, 26.33], [3.81, 14.5, 24.72], [1.99, 14.51, 23.09], [3.77, 14.45, 21.37], [1.94, 14.56, 19.8]], "largest_force_eV_per_A": 0.02}, "run_times": ["structure search with the learned potential PET-MAD and D3 (136 atoms): 229 s on 16 vCPUs (AMD EPYC).", "r²SCAN+rVV10 relaxation of a slab in our DFT code, 7 runs (56 to 136 atoms): 59 to 564 s each on 16 vCPUs (AMD EPYC, Intel Xeon).", "r²SCAN+rVV10 single point of a slab in our DFT code, 7 runs (56 to 136 atoms): 24 to 197 s each on 16 vCPUs (AMD EPYC)."]}